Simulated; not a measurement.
{"material": "amorphous Al₃₆Si₃₄Y₃₀ oxynitride with 11% N", "family": "silicate glasses and oxynitrides", "design": {"base": "Al", "second": "Y", "second_percent": 30, "third": "Si", "third_percent": 34, "fourth": null, "fourth_percent": 0, "nitrogen": 11}, "nominal_atomic_percent": {"Al": 13.94, "N": 6.74, "O": 54.54, "Si": 13.16, "Y": 11.61}, "method": "The learned potential PET-MAD-S 1.6 cooled 6 melts of about 99 atoms (starting temperature 3800 to 4400 K) at 83 to 97 K/ps, with its pressure corrected to DFT's, to 45% of their starting temperature, and then to 300 K in a few ps. r²SCAN+rVV10 then relaxed each glass's atoms and volume at 0 K. Springs kept the hot anions from pairing. So fast a quench leaves more disorder than a real glass has, and the composition may really crystallise or unmix. VASP then calculated the cells in r²SCAN+rVV10 at one k-point, without spin. A cell counts as relaxed if no force is over 0.15 eV/Å. A learned potential proposes how the ions follow a strain or a field, and directions in which it slides are pinned. That can leave one cell's modulus a fifth too high. The moduli are Voigt's averages, an upper bound. Neighbours are counted within 1.32 times the cation's usual distance to its three nearest anions, and their means are over the cations. The mean bond length averages each kind of bond's median. The formation energy is from the elements' crystals and molecules, whose runs had their own cutoff and k-meshes, with no correction. The electrons' responses are plain r²SCAN's. The spectrum is of independent electrons on a finer mesh, with the empty bands raised by HSE06's shift. Tauc's line is fitted where α is 30,000 to 200,000 per cm, and no gap is given where it ends well below the cells' lowest transitions. The index is at 633 nm, from ε∞ in a finite field, with that spectrum's dispersion.", "check_against_measurements": {"summary": "Against measurements on dense films and bulk glasses of oxides and oxynitrides, this method's mean error, and its root-mean-square error in a change, were: density 1% low and 5% (45 cases); Young's modulus 18% low and 21% (29 cases); index 1% high and 3% (34 cases); dielectric constant κ 3% low and 37% (76 cases); Tauc gap 13% low and 23% (31 cases, and 1 with no value). Over amorphous materials of all sorts, they were 1% high and 2% for 50 bond lengths, and 1% high and 13% for 53 coordination numbers. No formation energy or thermal conductivity was compared.", "properties": {"density": {"bar": "met", "least_change_taken_as_resolved": "12%"}, "Young's modulus": {"bar": "missed, with an error in a change of 21% (23% among films), against a bar of 11% and 64% for predicting no change", "least_change_taken_as_resolved": "26%"}, "refractive index": {"bar": "missed, with an error in a change of 4.1% among films, against a bar of 3.5% and 19% for predicting no change", "least_change_taken_as_resolved": "7%"}, "dielectric constant κ": {"bar": "missed, with an error in a change of 37% (45% among films), against a bar of 15% and 90% for predicting no change", "least_change_taken_as_resolved": "57%"}, "Tauc gap": {"bar": "missed, with an error in a change of 23%, against a bar of 9% and 39% for predicting no change", "least_change_taken_as_resolved": "26%"}, "mean bond length": {"bar": "missed, with an error in a change of 2.7% among films, against a bar of 2% and 22% for predicting no change", "least_change_taken_as_resolved": "4%"}, "mean coordination number": {"bar": "missed, with an error in a change of 13% (15% among films), against a bar of 10% and 69% for predicting no change", "least_change_taken_as_resolved": "17%"}}}, "density_g_per_cm3": {"mean": 3.559, "standard_error": 0.031, "cells": 6}, "youngs_modulus_gpa": {"mean": 108.466, "standard_error": 4.492, "cells": 6}, "refractive_index": {"mean": 1.756, "standard_error": 0.011, "cells": 4}, "static_dielectric_constant": {"mean": 9.654, "standard_error": 0.759, "cells": 4}, "tauc_gap_ev": {"mean": 5.28, "standard_error": 0.071, "cells": 4}, "mean_coordination": {"mean": 4.87, "standard_error": 0.052, "cells": 6}, "mean_bond_length_angstrom": {"mean": 1.972, "standard_error": 0.004, "cells": 6}, "formation_energy_ev_per_atom": {"mean": -3.094, "standard_error": 0.01, "cells": 6}, "reuss_lower_bound_on_youngs_modulus_gpa": 96.865, "neighbours": {"Al": {"N": {"number": 0.578, "median_distance_angstrom": 1.865}, "O": {"number": 3.771, "median_distance_angstrom": 1.795}}, "N": {"Al": {"number": 1.2, "median_distance_angstrom": 1.865}, "Si": {"number": 1.35, "median_distance_angstrom": 1.693}, "Y": {"number": 1.15, "median_distance_angstrom": 2.427}}, "O": {"Al": {"number": 0.966, "median_distance_angstrom": 1.795}, "Si": {"number": 0.806, "median_distance_angstrom": 1.636}, "Y": {"number": 1.228, "median_distance_angstrom": 2.33}}, "Si": {"N": {"number": 0.692, "median_distance_angstrom": 1.693}, "O": {"number": 3.346, "median_distance_angstrom": 1.636}}, "Y": {"N": {"number": 0.667, "median_distance_angstrom": 2.427}, "O": {"number": 5.768, "median_distance_angstrom": 2.33}}}, "spectrum": {"note": "Near and below the gap it includes the defect states that so fast a quench leaves.", "photon_energy_ev": [4.3, 4.8, 5.3, 5.8, 6.3, 6.8, 7.3, 7.8, 8.3], "epsilon_2": [0.0, 0.003, 0.027, 0.13, 0.338, 0.631, 1.044, 1.63, 2.295]}, "notes_on_the_results": {"remarks": ["HSE06's highest filled and lowest empty levels at Γ, which may be a defect's, lie 4.74, 4.76, 4.46, 5.00 eV apart in the cells. It puts the six levels on each side of the gap 1.05 eV further apart, on average, than r²SCAN does.", "Tauc's line is fitted to the cells' mean r²SCAN spectrum of independent electrons, raised by that much, where α is 30,000 to 200,000 cm⁻¹. α first reaches 10,000 cm⁻¹ at 5.65 eV and 100,000 cm⁻¹ at 6.80 eV.", "The cells' own indices are 1.781, 1.752, 1.762, 1.730, and those cells' mean density is 3.556 g/cm³."]}, "run_times": ["melt and quench on the learned potential PET-MAD-S 1.6 (with VASP's single points, to correct its pressure), 6 runs (98 to 101 atoms): 3,329 to 7,121 s each on 4 vCPUs (AMD EPYC, Intel Xeon).", "r²SCAN+rVV10 relaxation in VASP, 6 runs (98 to 101 atoms): 250 to 764 s each on 16 vCPUs (AMD EPYC, Intel Xeon).", "r²SCAN response to a field in VASP, 4 runs (98 to 101 atoms): 748 to 1,692 s each on 16 vCPUs (AMD EPYC, Intel Xeon).", "r²SCAN+rVV10 force constants in VASP, 4 runs (98 to 101 atoms): 542 to 1,120 s each on 16 vCPUs (AMD EPYC, Intel Xeon).", "r²SCAN+rVV10 elastic constants in VASP, 6 runs (98 to 101 atoms): 649 to 2,998 s each on 16 vCPUs (AMD EPYC).", "HSE06 levels in VASP, 4 runs (98 to 101 atoms): 140 to 505 s each on 16 vCPUs (AMD EPYC, Intel Xeon).", "r²SCAN optical spectrum in VASP, 4 runs (98 to 101 atoms): 486 to 562 s each on 16 vCPUs (AMD EPYC, Intel Xeon)."]}